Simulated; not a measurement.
{"formula": "K3Nb2AsSe11", "space_group": "Cc", "property": "relaxed structure and ground state", "method": {"name": "r²SCAN+rVV10", "program": "dft", "in_general": "The crystal is relaxed with density functional theory in a plane-wave PAW code, using r²SCAN+rVV10, with spin. That is r²SCAN, a meta-GGA functional, with the nonlocal rVV10 term for dispersion forces. DFT starts from a learned potential's guess (PET-MAD or PET-OMat) where that lies near the starting structure, and from the starting structure too where the guess goes far. A few collinear magnetic orders are tried wherever a moment survives, and the relaxation keeps the starting symmetry unless such an order lowers it. All this is at 0 K, for perfectly ordered crystals, without zero-point energy, spin–orbit coupling or a Hubbard U."}, "structure": {"cell": {"a": 14.928, "b": 12.868, "c": 9.944, "beta": 100.68}, "sites": [["K", "4a", 0, 0.0687, 0], ["K", "4a", 0.1174, 0.4192, 0.7527], ["K", "4a", 0.2453, 0.0758, 0.6643], ["Nb", "4a", 0.1996, 0.2265, 0.2715], ["Nb", "4a", 0.3851, 0.2927, 0.0865], ["As", "4a", 0.4619, 0.1501, 0.8164], ["Se", "4a", 0.0391, 0.1704, 0.6717], ["Se", "4a", 0.0881, 0.3115, 0.0707], ["Se", "4a", 0.1184, 0.3494, 0.4265], ["Se", "4a", 0.127, 0.0751, 0.3305], ["Se", "4a", 0.2031, 0.2017, 0.0107], ["Se", "4a", 0.2995, 0.4658, 0.0251], ["Se", "4a", 0.3088, 0.4064, 0.2503], ["Se", "4a", 0.3334, 0.2465, 0.4824], ["Se", "4a", 0.3695, 0.1548, 0.293], ["Se", "4a", 0.393, 0.3168, 0.8251], ["Se", "4a", 0.3957, 0.0916, 0.0096]], "relaxed_in": "r²SCAN+rVV10", "starting_structure": "a measured one from the Crystallography Open Database", "before_relaxation": {"space_group": "Cc", "cell": {"a": 14.944, "b": 12.916, "c": 9.945, "beta": 100.48}, "sites": [["K", "4a", 0, 0.0692, 0], ["K", "4a", 0.1208, 0.4221, 0.7505], ["K", "4a", 0.2489, 0.078, 0.6702], ["Nb", "4a", 0.2021, 0.2239, 0.2709], ["Nb", "4a", 0.3884, 0.2899, 0.0876], ["As", "4a", 0.4673, 0.15, 0.8173], ["Se", "4a", 0.0402, 0.171, 0.6713], ["Se", "4a", 0.091, 0.3084, 0.0701], ["Se", "4a", 0.1225, 0.3463, 0.427], ["Se", "4a", 0.1291, 0.0753, 0.3299], ["Se", "4a", 0.2063, 0.2005, 0.0109], ["Se", "4a", 0.3021, 0.4624, 0.0239], ["Se", "4a", 0.3104, 0.4042, 0.2477], ["Se", "4a", 0.3349, 0.2446, 0.4818], ["Se", "4a", 0.3718, 0.1534, 0.2936], ["Se", "4a", 0.3966, 0.3143, 0.8261], ["Se", "4a", 0.4023, 0.0913, 0.0114]]}}, "values": {"volume_Å3_per_atom": 27.61, "density_g_per_cm3": 4.41, "formation_energy_eV_per_atom": -0.853, "cohesive_energy_eV_per_atom": 3.74, "band_gap_eV": 1.42, "least_direct_gap_eV": 1.49, "magnetic_order": "none"}, "measured": ["Measured at an unlisted temperature: a = 14.944 Å, b = 12.916 Å, c = 9.945 Å and β = 100.48° (Do and Kanatzidis, Journal of Alloys and Compounds 381, 41, 2004; COD 1536467). The relaxed volume is 0.6% smaller. In the measured cell, the relaxed fractional coordinates put every atom within 0.07 Å of its measured place."], "notes_on_the_results": {"notes": ["Relaxed K₃Nb₂AsSe₁₁: space group Cc, 34 atoms in the primitive cell, 27.61 Å³ per atom, 4.41 g/cm³", "Neighbours: K1 has 10 Se at 3.32 to 3.88 Å [1 more Se at 4.13 Å]. K2 has 10 Se at 3.37 to 3.91 Å and 1 As at 3.89 Å [1 more Se at 4.12 Å]. K3 has 10 Se at 3.27 to 3.97 Å and 1 As at 3.44 Å [2 more Se at 4.46 to 4.54 Å]. Nb1 has 7 Se at 2.36 to 2.86 Å [distorted NbSe₇ pentagonal bipyramid]. Nb2 has 7 Se at 2.35 to 2.93 Å [distorted NbSe₇ pentagonal bipyramid]. As has 3 Se (2 at 2.39 and 1 at 2.44 Å) and 2 K at 3.44 and 3.89 Å. Se1 and Se4 have 1 Nb at 2.35 to 2.36 Å and 4 K at 3.27 to 3.66 Å. Se2 has 1 Se at 2.38 Å, 1 Nb at 2.59 Å (Se–Se–Nb 63°) and 3 K (1 at 3.41, 1 at 3.55 and 1 at 3.90 Å). Se3 has 1 As at 2.39 Å, 1 Nb at 2.65 Å (As–Se–Nb 104°) and 2 K at 3.37 and 3.44 Å. Se5 has 1 Se at 2.38 Å, 2 Nb at 2.62 and 2.93 Å and 4 K at 3.47 to 3.96 Å. Se6 and Se8 have 1 Se at 2.35 to 2.37 Å, 1 Nb at 2.58 to 2.63 Å (Se–Se–Nb 64°) and 2 K at 3.27 to 3.52 Å. Se7 and Se9 have 1 Se at 2.35 to 2.37 Å, 2 Nb at 2.60 to 2.86 Å and 2 K at 3.43 to 3.91 Å. Se10 has 1 As at 2.39 Å, 1 Nb at 2.64 Å (As–Se–Nb 92°) and 2 K at 3.88 and 3.97 Å. Se11 has 1 As at 2.44 Å, 1 Nb at 2.71 Å (As–Se–Nb 89°) and 3 K (1 at 3.65, 1 at 3.72 and 1 at 3.74 Å). The shortest Nb–Nb distance is 3.70 Å.", "Formation energy: −0.853 eV per atom, from bcc K (space group Im-3m), bcc Nb (space group Im-3m), grey As (space group R-3m) and trigonal Se (space group P3_121).", "Magnetism: no moments survive from a start with parallel spins.", "Band gap (r²SCAN+rVV10): 1.42 eV, indirect, from a point near k = (0, 0.6, 0) to a point near k = (0.85, 0, −0.54). The least direct gap is 1.49 eV, at a point near k = (0.76, 0.06, −0.59). Here k is in the reciprocal axes of the conventional cell."]}, "run_times": {"this_calculation": ["The learned potential PET-MAD, first guess at the structure, which DFT may not use (34 atoms): 11 s on 4 vCPUs (AMD EPYC).", "r²SCAN+rVV10 single point, 2 runs (34 atoms): 25 s (12 k-points, spin-polarised) and 32 s (45 k-points) on 16 vCPUs (AMD EPYC).", "r²SCAN+rVV10 relaxation (34 atoms, 12 k-points, 9 steps): 43 s on 16 vCPUs (AMD EPYC).", "r²SCAN+rVV10 single point with band energies, 3 runs (34 atoms, 12 k-points): from 48 s (bands at 45 k-points) to 1.7 min (bands at 60 k-points) on 16 vCPUs, summing to 3.5 min.", "Together these used 84 vCPU-minutes."]}}